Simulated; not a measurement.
{"step": "cyclo[C(C(CH2)2)CH(O)CHC(CH2)CHCH]* + O* → cyclo[C(C(CH2)2)CH(O)CHC(CH)CHCH]* + OH*", "face": "Ru(0001)", "about": "Part of a network of reactions for the thermal atomic layer deposition of Ru on itself. The slab was cut from the crystal at rev-vdW-DF2's lattice (a = 2.711, c = 4.276 Å), and is 6.4 Å thick, with its lowest 50% of atoms held. In rev-vdW-DF2's tests of this slab with Cl, CO and an adatom, a finer k-mesh than the energies' moved an energy of adsorption by up to 0.01 eV (0.5%), a wider cell (where the site was the same) by 0.01 eV (0.6%), and more held layers by 0.07 eV (3.3%), where the percentages are of those energies' mean size.", "method": "Plane-wave PAW DFT in our DFT code. rev-vdW-DF2 made the structures and vibrations, from starts that learned potentials proposed, and r²SCAN+rVV10, optB88-vdW and RPBE are single points on those structures. optB88-vdW is close kin to rev-vdW-DF2, so their agreement shows little, and RPBE has no dispersion, so it binds large fragments too weakly. A star marks what is adsorbed. Each fragment is alone in its cell on a clean face, where a film that grows is crowded and rough. Energies are electronic, with no zero-point energy unless they say so. The slab is Ru100, with its lowest 50 atoms held, in a cell of 1.59 nm² by 22.5 Å, with a dipole correction. Its k-mesh is 2×2 shifted for structures and 3×3 shifted for energies, which are extrapolated from a Gaussian smearing of 0.2 eV. Each energy had a search for lower electronic states. rev-vdW-DF2's also tested for a magnet, and the other methods have spin only where it found one. Wavenumbers are with the slab held still, so by the reduced mass the stretch of a bond to one of its atoms is too low, by up to about half where that atom is much the lighter. Reactants and products are each at their lowest found, and apart, from runs that aren't among those timed here. Atoms count as bonded within 1.22 times the sum of their covalent radii plus 0.1 Å, and hollows of different stacking aren't told apart.", "search": "The learned potential PET-MAD began 18 scans and 40 guesses with the bonds half made, and refined the lowest, which it also tried at 24 other places. Another learned potential climbed from 32 copies of the lowest tops. DFT tried 3 of the lowest paths, and a lower one may exist. Moves between sites and conformers are taken to be faster than the step. One calculator jumped between all these structures, which is the likely cause of any warning on its trajectory's energy.", "known_errors": ["Against 15 barriers of small molecules on Ru, Rh, Ir and NiAl, derived from measurements (three are those of functionals that match molecular beams, one of them RPBE), the mean absolute error was 0.41 eV (46% of the mean size) in rev-vdW-DF2, 0.50 (55%) in r²SCAN+rVV10, 0.35 (39%) in optB88-vdW and 0.16 (18%) in RPBE. On average rev-vdW-DF2 put the 7 from the gas 0.56 eV (77%) too low, the 5 splittings on the surface 0.29 eV (31%) too low and the 3 recombinations 0.28 eV (22%) too high. In rev-vdW-DF2, 29 differences between them of over 0.2 eV (0.87 on average) were 58% off, and 86% had the right sign. So rev-vdW-DF2 missed our pass mark (0.2 eV and 25%, with differences under 50% off and 85% right in sign). RPBE met it. Trends between faces are barely tested. No measured case had a halogen, a precursor or a large ligand, or was on Mo or a silicide.", "A random 162 steps were searched again on PET-MAD alone, about three times as hard and from another seed. In rev-vdW-DF2 its top was over 0.1 eV lower (about 14% of a typical barrier) in 24, and that much higher in 11. Only 10 of the lower ones were converged saddles that lead to the products, and those were at most 0.5 eV lower.", "As a test of the program alone, VASP made r²SCAN+rVV10 single points on the same structures for 1099 steps of smaller fragments without spin. Its barriers differed from our DFT code's by a mean 0.004 eV (0.6% of their mean size), and by at most 0.03."], "outcome": "The top is a saddle that was converged on DFT's forces, with a negative curvature along its mode. DFT relaxations from its two sides gave the structures before and after it. Those could stop at 0.05 eV/Å, so either may be a shelf and no true minimum.", "top_above_the_reactants_eV": {"rev-vdW-DF2": 1.99, "r²SCAN+rVV10": 2.17, "optB88-vdW": 2.04, "RPBE": 1.98, "range": "0.19 eV, 9% of their mean size (0.18 eV without RPBE)"}, "reaction_energy_eV": {"rev-vdW-DF2": 1.15, "r²SCAN+rVV10": 1.17, "optB88-vdW": 1.25, "RPBE": 1.21, "range": "0.10 eV, 8% of their mean size (0.10 eV without RPBE)", "signs": "agree"}, "rates": {"about": "By transition-state theory, at kT/h over the highest in free energy of the top and the two sides, with no tunnelling, diffusion or count of equivalent paths. Where two fragments meet, a constant is per site, and is to be multiplied by both coverages. The adsorbate's atoms vibrate harmonically on a rigid slab, with imaginary modes and those under 50 cm⁻¹ raised to that, which understates the entropy of what is loosely bound.", "°C": [200, 300, 400], "forward": {"rev-vdW-DF2_zero_point_change_to_the_top_eV": -0.19, "rev-vdW-DF2_prefactor_over_the_top_at_300_°C_per_s": "1.1e+13", "log10_rate_constant_per_s": {"rev-vdW-DF2": [-6.2, -2.8, -0.4], "r²SCAN+rVV10": [-8.1, -4.4, -1.7], "optB88-vdW": [-6.7, -3.2, -0.7], "RPBE": [-6.2, -2.8, -0.3], "range": [1.9, 1.6, 1.4], "range_without_RPBE": [1.9, 1.6, 1.3]}}, "backward": {"rev-vdW-DF2_zero_point_change_to_the_top_eV": -0.11, "rev-vdW-DF2_prefactor_over_the_top_at_300_°C_per_s": "3.8e+12", "log10_rate_constant_per_s": {"rev-vdW-DF2": [4.8, 6.2, 7.1], "r²SCAN+rVV10": [3.1, 4.7, 5.9], "optB88-vdW": [5.4, 6.6, 7.5], "RPBE": [5.6, 6.8, 7.7], "range": [2.5, 2.1, 1.8], "range_without_RPBE": [2.3, 1.9, 1.6]}}}, "in_rev-vdW-DF2": {"apart": {"cyclo[C(C(CH2)2)CH(O)CHC(CH2)CHCH]*": "C to 1 Ru (×7); O to 1 Ru", "O*": "O to 3 Ru", "cyclo[C(C(CH2)2)CH(O)CHC(CH)CHCH]*": "C to 3 Ru; C to 1 Ru (×7); O to 1 Ru", "OH*": "O to 3 Ru"}, "along_the_path": {"before": {"eV_against_the_top_on_the_structures_mesh": -1.96, "parting_C1–H2_Å": 1.1, "forming_H2–O22_Å": 2.74, "bonded": "C to 1 Ru (×7); O to 1 Ru; O to 3 Ru"}, "top": {"eV_against_the_top_on_the_structures_mesh": 0.0, "parting_C1–H2_Å": 1.54, "forming_H2–O22_Å": 1.16, "bonded": "C to 1 Ru (×7); O to 1 Ru; O to 2 Ru"}, "after": {"eV_against_the_top_on_the_structures_mesh": -0.73, "parting_C1–H2_Å": 4.41, "forming_H2–O22_Å": 0.97, "bonded": "C to 3 Ru; C to 1 Ru (×7); O to 1 Ru; O to 3 Ru"}}, "at_the_top": {"bonds_to_the_slab_Å": {"C1–Ru(s)": [2.04], "C5–Ru(s)": [2.15], "C7–Ru(s)": [2.47], "C9–Ru(s)": [2.13], "C11–Ru(s)": [2.16], "C14–Ru(s)": [2.19], "O19–Ru(s)": [1.98], "C20–Ru(s)": [2.15], "O22–Ru(s)": [2.07, 2.1]}, "own_bonds_Å": {"C1–C4": 1.46, "C4–C5": 1.46, "C5–C7": 1.45, "C7–C9": 1.45, "C9–C10": 1.48, "C10–C11": 1.46, "C10–C14": 1.45, "C9–C17": 1.54, "C17–O19": 1.41, "C4–C20": 1.46, "C17–C20": 1.54, "H2–O22": 1.16}, "bader_charge_e": -1.87, "bader_charges_e": {"C1": -0.34, "C4": -0.06, "C5": -0.12, "C7": -0.12, "C9": -0.12, "C10": -0.06, "C11": -0.16, "C14": -0.16, "C17": 0.55, "O19": -0.96, "C20": -0.15, "O22": -0.95}, "work_function_eV": {"clean": 5.29, "with_it": 4.74}, "d_band_centre_of_the_bonded_atoms_when_clean_eV": -1.46, "largest_move_of_a_slab_atom_Å": 0.07, "wavenumbers_cm-1": "1236i 118 124 140 246 254 288 299 338 342 353 374 402 415 442 457 472 482 493 506 535 542 593 615 624 648 658 681 714 756 768 836 851 883 902 929 941 958 972 1001 1020 1045 1079 1130 1154 1180 1199 1228 1250 1260 1269 1291 1304 1363 1372 1403 1437 2805 2933 2975 2988 2991 3001 3057 3058 3091", "structure_Å": "C1 0.00 0.00 2.07; H2 -0.03 1.54 2.03; H3 -0.84 -0.38 2.67; C4 1.25 -0.74 2.11; C5 2.53 -0.06 2.14; H6 2.58 0.94 2.59; C7 3.76 -0.83 2.05; H8 4.68 -0.27 2.27; C9 3.81 -2.28 2.11; C10 5.13 -2.96 2.16; C11 6.38 -2.21 2.19; H12 6.34 -1.19 2.60; H13 7.22 -2.77 2.61; C14 5.23 -4.41 2.23; H15 4.36 -4.96 2.57; H16 6.18 -4.77 2.64; C17 2.52 -3.00 2.54; H18 2.54 -3.11 3.65; O19 2.40 -4.31 2.02; C20 1.27 -2.20 2.13; H21 0.35 -2.67 2.51; O22 -0.10 2.63 1.66; Ru(s) -0.16 0.12 0.03; Ru(s) 2.59 0.18 0.00; Ru(s) 3.91 -2.17 -0.02; Ru(s) 6.65 -2.16 0.04; Ru(s) 5.29 -4.55 0.05; Ru(s) 2.55 -4.52 0.05; Ru(s) 1.18 -2.20 -0.03; Ru(s) 1.18 2.54 0.02; Ru(s) -1.45 2.51 0.06"}}, "notes": ["Whatever has over nine atoms other than H is in a wider cell than the rest. Each energy is taken against its own cell's clean slab."], "run_times": ["a search for a fragment's poses with the learned potential PET-MAD (121 atoms): 1,236 s on 16 vCPUs (AMD EPYC).", "a search for a step's saddles with the learned potential PET-MAD (122 atoms): 2,569 s on 16 vCPUs (AMD EPYC).", "rev-vdW-DF2 search for a saddle and its ends in our DFT code, with the learned potential PET-MAD choosing the steps (122 atoms): 2,459 s on 16 vCPUs (AMD EPYC).", "rev-vdW-DF2 relaxation of a slab in our DFT code (100 atoms): 82 s on 16 vCPUs (AMD EPYC).", "rev-vdW-DF2 single point on a slab in our DFT code, with a search for lower electronic states, 3 runs (100 to 122 atoms): 38 to 1,275 s each on 16 vCPUs (AMD EPYC).", "r²SCAN+rVV10 single point on a slab in our DFT code, with a search for lower electronic states, 2 runs (100 to 122 atoms): 295 to 399 s each on 16 vCPUs (AMD EPYC).", "optB88-vdW single point on a slab in our DFT code, with a search for lower electronic states, 2 runs (100 to 122 atoms): 97 to 133 s each on 16 vCPUs (AMD EPYC).", "RPBE single point on a slab in our DFT code, with a search for lower electronic states, 2 runs (100 to 122 atoms): 71 to 137 s each on 16 vCPUs (AMD EPYC).", "searches for saddles and their ends with a learned potential, and not DFT (122 atoms): 7 s on one shared H100.", "rev-vdW-DF2 force constants of an adsorbate by finite differences in our DFT code, 4 runs (122 atoms): 1,229 to 1,472 s each on 16 vCPUs (AMD EPYC)."]}